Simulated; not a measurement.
{"formula": "CaRhRuO6", "space_group": "P-31c", "property": "orbital make-up of the electronic states", "method": {"name": "r²SCAN, with Löwdin's projections of the states", "program": "our DFT code", "known_error": "In our tests on 61 crystals, our DFT code and VASP agreed within 0.05 eV on a centre and 1 point on a share nine times in ten, but another choice of orbitals often changes a share by 10 to 60% of itself, and typically moves a centre by 0.1 eV, or by 0.3 for an early metal's d and 0.7 for a metal's p."}, "notes": ["Our DFT code projects the states on free atoms' orbitals, made orthogonal by Löwdin's method, and our own script averages over energy, so counts and shares are approximate.", "A shell's centre is the mean energy of the middle 80% of its filled states, over all its element's atoms, and its marks are the means around their 10% and 90% points. Its count includes its share of the bonds, so a formally empty shell has one too.", "What a shell has below the lowest energy that is counted, as in the 2s bands of N, O and F, is left out, so its count can be short.", "Energies are from the valence-band top, and states are counted down to −12 eV. A shell may have gaps between its marks, so its centre is a mean and needn't be a level. Weight in a distant band can pull a mark far out, and the centre too.", "The shares of the highest filled and the lowest empty state are means over any states that are degenerate with them. Those within 0.3 eV can differ, since a flatter band nearby can outweigh that state.", "The rest of the states lies in shells that aren't named, such as most elements' outer s, or in no orbital, as between the atoms. Most metals' empty p shells aren't projected on, so their neighbours' counts and shares take in part of that weight.", "The empty d shell of Ca is projected on for the shares, and not for the counts.", "The d shell of Ca is wide enough to take in part of the neighbours' states, so its weight in the filled states can be too high.", "The remaining notes are on the crystal's structure and ground state.", "The ground state leaves out spin–orbit coupling, which is strong on Rh and Ru, and can change or remove the moments, and with them the order and any gap.", "r²SCAN can choose the wrong magnetic order, or give one to a crystal that really has none."], "caution": "The crystal's structure or ground state is in some doubt; see the notes after the results.", "values": {"filled_shells": {"Rh 4d": {"electrons_per_atom": 6.8, "centre_eV": -3.9, "lower_mark_eV": -6.7, "upper_mark_eV": -0.5}, "Ru 4d": {"electrons_per_atom": 5.5, "centre_eV": -4.67, "lower_mark_eV": -6.8, "upper_mark_eV": -0.7}, "O 2p": {"electrons_per_atom": 4.8, "centre_eV": -3.59, "lower_mark_eV": -6.4, "upper_mark_eV": -1.2}}, "shares_within_0.3_eV_of_the_valence_band_top_percent": {"O 2p": 50, "Rh 4d": 31, "Ru 4d": 15, "Ca 3d": 1, "the rest": 3}, "shares_within_0.3_eV_of_the_conduction_band_bottom_percent": {"O 2p": 46, "Rh 4d": 38, "Ru 4d": 11, "Ca 3d": 1, "the rest": 3}, "shares_of_the_highest_filled_state_percent": {"O 2p": 53, "Rh 4d": 33, "Ru 4d": 12, "the rest": 2}, "shares_of_the_lowest_empty_state_percent": {"Rh 4d": 48, "O 2p": 43, "Ru 4d": 6, "Ca 3d": 1, "the rest": 2}}, "structure": {"cell": {"a": 5.18, "c": 9.759}, "sites": [["Ca", "2b", 0, 0, 0], ["Rh", "2c", "1/3", "2/3", 0.25], ["Ru", "2d", "2/3", "1/3", 0.25], ["O", "12i", 0.0046, 0.3782, 0.6425]], "relaxed_in": "r²SCAN", "starting_structure": "a calculated one from the Alexandria database"}, "ground_state": {"method": "r²SCAN", "program": "our DFT code", "energy_above_hull_meV_per_atom": 55, "magnetic_order": "antiferromagnetic", "kind_of_order_is_decided_in_this_method": false}, "notes_on_the_results": {"notes": ["The remaining notes are on the crystal's structure and ground state.", "The magnetic order is undecided, since the lowest states are too close to rank with confidence.", "Without a U, the gap in r²SCAN of a compound with moments on an open d shell can be several times too narrow."]}, "run_times": {"this_property": ["Our DFT code, r²SCAN single point with density of states, 2 runs (18 atoms, 147 k-points, 1,014-point k-mesh for the density of states, spin-polarised): 61 to 64 s each on 16 vCPUs (AMD EPYC).", "Of these, the runs added for the analysis of the shells (methods run: r²SCAN) used 16 vCPU-minutes.", "Of these, the runs added for the analysis of the band edges (methods run: r²SCAN) used 17 vCPU-minutes.", "A calculation may also rest on runs that weren't added for it."]}}